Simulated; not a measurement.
{"property": "local vibrational modes of a defect", "host": "bulk 2H-WSe₂", "formula": "WSe2", "defect": "O on a site of Se paired with a vacancy of W", "symbol": "O_Se–v_W", "charge": "0", "space_group_of_the_host": "P6_3/mmc", "series": ["Local modes of O on a site of Se paired with another defect, in bulk 2H-WSe₂", "Local modes of O_Se–v_W in bulk 2H-WSe₂, by charge", "Local modes of O_Se–v_W(0) across hosts"], "method": "Every value is calculated by DFT, and not measured, in the plane-wave PAW program VASP 6.6.1, and is in the meta-GGA r²SCAN unless it's under another method's name. The cell has 72 sites, on the measured lattice (Schutte et al., Journal of Solid State Chemistry, 1987, doi:10.1016/0022-4596(87)90057-0), with one mean-value k-point, a cutoff of 500 eV and the PAW files O_GW_new, Se_GW and W_sv_GW. Each run began with a rough one in PBEsol. The form and spin that it starts from were the lowest at this charge in HSE06, in a search of many sites, shapes and spins in our DFT code, on an earlier build, in which this charge is stable for some Fermi levels. That leaves out states whose carrier spreads into the host's bands. Such a search misses a lower form in about 4% of cases. r²SCAN relaxed that start, and moved the light atom (O#1) by ±0.02 Å along three axes. The other force constants began as the perfect supercell's in r²SCAN, with guessed springs for new bonds. Those that a local mode needs were then calculated, by further moves along it, until at least 95% of it lay along calculated moves. That analysis is by our own code. To compare methods, the screened hybrid HSE06 and the GGAs PBEsol and RPBE were each set to relax the defect in that cell, and to move it there along the highest of those modes, up to three (only the highest of a degenerate set), allowing for a small change in their shape. As a check, r²SCAN did the same in a larger cell, of 120 sites. All keep that one lattice. Each method's own would change its values. There is no dispersion term, spin–orbit coupling, temperature or zero-point expansion of the lattice.", "lab_check": "For modes of heavier atoms, r²SCAN passed a check against 45 measured lines in semiconductors, with none in an oxide. It found no mode for one. Its harmonic values of the rest were 2.0% off on average and 9% at worst, and its changes between defects in one host were 8% off, with the right sign in 269 of the 270 that were over 3%. HSE06 was about 2% off, and PBEsol and RPBE 3 to 4% too low. Over both H and heavier atoms, 45 isotope shifts were 4.6% off. Most of the measured lines were read in abstracts, reviews and tables, and no mode in a gap of the host's bands was among them.", "known_error": "In 95 defects in oxides, nitrides and other crystals with wide gaps, a cell of about twice this size changed local modes by 0.5% on average and 2.6% at most, but for one that relaxed otherwise. A 2×2×2 k-mesh changed those of about 120 defects by 0.2% on average and 3% at most. Harder PAW files at 950 eV changed 115 defects' modes by 0.5% on average and 7% at most. Moving every atom changed three defects' by at most 0.2%. A mode near a band's edge can count as local in one cell and not in another, and one can be missed if it's weakly localised, above all in a gap, or if it lies mostly on a displaced neighbour. Under 1,000 cm⁻¹ HSE06's values, which come from its forces, are now and then rough. ", "definitions": "A local mode here lies outside the perfect crystal's phonon bands (over 1% above their top, or in a gap and 2.5% clear of them), and has at least 30% of its kinetic energy on the light atoms and their neighbours. The defect's other atoms may have modes of their own, which are given apart, and only where they were calculated and lie over 2% above the bands. The point group is that of the atoms within about 3 Å of the defect, to 0.05 Å. Modes that it makes degenerate are given as one, at their mean, since the cell's shape and its k-points can split them, and can lower the point group too. Wavenumbers are harmonic unless they're called anharmonic, and are for each element's commonest isotope. Whether a mode shows in infrared absorption or Raman scattering isn't calculated. A light atom's force constants and own wavenumbers are with every other atom held, along its three principal axes, and aren't lines of a spectrum. Its quartiles are those of the wavenumbers among which its kinetic energy along that axis is shared once all atoms move. Inside the host's bands these are rough, since they rest mostly on the perfect crystal's force constants, and are no sharp lines. A small v is a vacancy.", "notes": ["In the search another spin lay within about 0.1 eV, so its spin is undecided."], "structure_in_r²SCAN": {"shape": "One O lies 0.69 Å from a 3-fold site of Se, with 2 W at 1.95 Å. A 6-fold site of W is empty, 2.44 Å from the O.", "point_group": "Cs", "atoms_Å": {"O#1": "0.000 0.000 0.000", "W#2": "-1.474 -0.710 1.066", "W#3": "1.496 -0.678 1.059", "Se#4": "3.212 0.335 2.645", "Se#5": "-3.187 0.340 2.636", "Se#6": "0.011 0.215 2.855", "Se#7": "-1.545 3.128 -0.549", "Se#8": "1.601 3.167 2.646", "W#9": "-1.659 5.094 1.032", "W#10": "1.678 5.087 1.031"}, "largest_force_left_eV/Å": 0.007}, "electrons_in_r²SCAN": {"net_spin_μB": 2, "moments_in_the_atoms'_spheres_μB": {"Se#6": 0.09, "Se#7": 0.16, "Se#8": 0.18, "W#9": 0.17, "W#10": 0.29}, "least_gap_within_one_spin_at_the_k_point_eV": 0.43, "energies_of_other_net_spins_above_it_unrelaxed_eV": {"0 μB, with every electron paired (opposed spins weren't tried, and may lie lower)": 0.19, "4 μB": 0.49}}, "top_of_the_host's_phonon_bands_in_r²SCAN": "313 cm⁻¹, from the force constants of a perfect cell of 120 sites. Those lack the long-range field of the longest longitudinal optical waves, which may lie higher, or in a gap. Without that field a gap among the optical bands can also close, and a mode in it then isn't listed.", "local_modes": [{"r²SCAN_wavenumber_cm⁻¹": 604, "degeneracy": 1, "lies": "93% above the host's phonon bands", "shares_of_its_kinetic_energy": {"O#1": 0.93, "W#2": 0.03, "W#3": 0.03}, "moves_for_a_longest_of_1": {"O#1": "-0.01 0.56 -0.83", "W#2": "-0.03 -0.03 0.04", "W#3": "0.04 -0.03 0.03"}, "changes_of_bonds_with_those_moves": {"O#1–W#2": 0.7, "O#1–W#3": 0.71}, "direction_of_O#1's_move": "34° from the c axis", "isotopes_in_r²SCAN": [{"change": "¹⁸O in place of ¹⁶O at O#1", "wavenumber_cm⁻¹": 572, "shift_cm⁻¹": -32.1}], "by_method_cm⁻¹": {"r²SCAN": 604, "HSE06": 616, "PBEsol": 590, "RPBE": 578, "r²SCAN in the larger cell": 603}, "methods'_range_as_%_of_their_mean": 6.3}, {"r²SCAN_wavenumber_cm⁻¹": 452, "degeneracy": 1, "lies": "44% above the host's phonon bands", "motion": "O#1 moves to and fro between W#2 and W#3, lengthening one distance as it shortens the other: an asymmetric stretch.", "shares_of_its_kinetic_energy": {"O#1": 0.94}, "moves_for_a_longest_of_1": {"O#1": "1.00 0.02 0.00"}, "changes_of_bonds_with_those_moves": {"O#1–W#2": 0.79, "O#1–W#3": -0.79}, "direction_of_O#1's_move": "90° from the c axis", "isotopes_in_r²SCAN": [{"change": "¹⁸O in place of ¹⁶O at O#1", "wavenumber_cm⁻¹": 428, "shift_cm⁻¹": -24.4}], "by_method_cm⁻¹": {"r²SCAN": 452, "HSE06": 446, "PBEsol": 451, "RPBE": 431, "r²SCAN in the larger cell": 456}, "methods'_range_as_%_of_their_mean": 4.8}, {"r²SCAN_wavenumber_cm⁻¹": 323, "degeneracy": 1, "lies": "3% above the host's phonon bands, but so near them that the longest longitudinal optical waves, which the cell lacks, may reach it", "shares_of_its_kinetic_energy": {"O#1": 0.83, "Se#6": 0.06, "W#3": 0.03, "W#2": 0.03}, "moves_for_a_longest_of_1": {"O#1": "0.01 -0.83 -0.55", "W#2": "-0.02 0.05 0.01", "W#3": "0.02 0.05 0.01", "Se#6": "0.00 0.00 0.12"}, "direction_of_O#1's_move": "56° from the c axis", "isotopes_in_r²SCAN": [{"change": "¹⁸O in place of ¹⁶O at O#1", "no_value": "It then mixes with other modes, or no longer counts as local."}], "by_method_cm⁻¹": {"r²SCAN": 323, "HSE06": 330, "PBEsol": 301, "RPBE": 305, "r²SCAN in the larger cell": 326}, "methods'_range_as_%_of_their_mean": 9.1}, {"r²SCAN_wavenumber_cm⁻¹": 153, "degeneracy": 1, "lies": "in the gap between the host's phonon bands, from 147 to 175 cm⁻¹", "motion": "It's mostly a motion of other atoms, with under a tenth of its kinetic energy on O#1.", "shares_of_its_kinetic_energy": {"W#2": 0.23, "W#3": 0.23, "Se#5": 0.09, "Se#4": 0.08, "Se#6": 0.06}, "moves_for_a_longest_of_1": {"O#1": "-0.02 -0.76 0.46", "W#2": "-0.99 -0.06 0.09", "W#3": "0.97 0.02 0.13", "Se#4": "0.66 0.35 0.43", "Se#5": "-0.70 0.40 0.45", "Se#6": "-0.17 -0.33 -0.64", "Se#7": "0.05 0.14 -0.08", "Se#8": "0.01 0.12 0.09", "W#9": "-0.09 0.00 0.05", "W#10": "0.09 0.08 0.04"}, "changes_of_bonds_with_those_moves": {"O#1–W#2": 0.28, "O#1–W#3": 0.31}}], "light_atoms_in_r²SCAN": [{"atom": "O#1", "neighbours_Å": {"W#2": 1.952, "W#3": 1.955}, "angle_between_them_°": 99, "principal_axes": [{"axis": "0.01 -0.56 0.83", "force_constant_eV/Å²": 20.1, "own_wavenumber_cm⁻¹": 584, "quartiles_cm⁻¹": [600, 600, 600]}, {"axis": "1.00 0.02 0.00", "force_constant_eV/Å²": 11.4, "own_wavenumber_cm⁻¹": 441, "quartiles_cm⁻¹": [450, 450, 450]}, {"axis": "-0.02 0.83 0.56", "force_constant_eV/Å²": 5.49, "own_wavenumber_cm⁻¹": 305, "quartiles_cm⁻¹": [320, 320, 320]}]}], "bonds_by_method_Å": {"mean from O#1 to W#2 and W#3": {"r²SCAN": 1.953, "HSE06": 1.944, "PBEsol": 1.952, "RPBE": 1.972, "r²SCAN in the larger cell": 1.953}}, "host_crystal": {"primitive_cell_Å": ["3.2820 0.0000 0.0000", "-1.6410 2.8423 0.0000", "0.0000 0.0000 12.9600"], "supercell_matrices": {"72 sites": [[-2, 2, 0], [-4, -2, 0], [1, 0, 1]]}}, "run_times": ["r²SCAN relaxation, force constants and local modes, in VASP, in the small cell (71 atoms): 2,953 s on 32 vCPUs (AMD EPYC).", "HSE06 relaxation and displacements, in VASP, in the small cell (71 atoms): 11,588 s on 32 vCPUs (AMD EPYC).", "PBEsol relaxation and displacements, in VASP, in the small cell (71 atoms): 754 s on 32 vCPUs (AMD EPYC).", "RPBE relaxation and displacements, in VASP, in the small cell (71 atoms): 974 s on 32 vCPUs (AMD EPYC).", "r²SCAN relaxation and displacements, in VASP, in the main cell (119 atoms): 5,590 s on 32 vCPUs (Intel Xeon).", "r²SCAN single point at another spin, in VASP, in the small cell (71 atoms): 349 s on 16 vCPUs (Intel Xeon).", "r²SCAN single point at another spin, in VASP, in the small cell (71 atoms): 230 s on 32 vCPUs (Intel Xeon)."]}